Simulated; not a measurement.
{"formula": "In2Te3", "space_group": "I4_1md", "property": "effective masses", "method": {"name": "r²SCAN+rVV10 without spin–orbit coupling or phonons, as the bare bands' conductivity masses, averaged over each edge's carriers at 300 K", "program": "The DFT code and BoltzTraP2 26.3.1", "known_error": "In our tests against HSE06 with spin–orbit coupling, r²SCAN's mean masses were 8% off for the electrons of 12 semiconductors and 13% off for the holes of nine, which were mostly too light."}, "notes": ["A carrier's mass is the harmonic mean over directions.", "The distance to the next band is the least at one k-point, among the states within 0.1 eV of the edge.", "Spin–orbit coupling on its heavy atoms can change the masses markedly.", "Spin–orbit coupling splits a degenerate valence top, and can make the holes' density-of-states mass lighter.", "Coordinates of k are in the reciprocal axes of the conventional cell.", "The remaining notes are on the crystal's structure and ground state.", "The gap in r²SCAN+rVV10 is typically 20 to 30% too narrow, by our tests.", "With spin–orbit coupling a gap in r²SCAN+rVV10 is usually too narrow, so it needn't be nearer the real one than the gap without."], "caution": "The crystal's structure or ground state is in some doubt; see the notes after the results.", "structure": {"cell": {"a": 8.071, "c": 12.424}, "sites": [["In", "8b", 0, 0.2342, 0], ["Te", "4a", 0, 0, 0.6119], ["Te", "8b", 0, 0.2385, 0.2251]], "relaxed_in": "r²SCAN+rVV10", "starting_structure": "a calculated one from the Alexandria database"}, "values": {"electron_mass_mₑ": 0.44, "electron_masses_by_direction_mₑ": {"in the ab plane": 0.43, "along c": 0.45}, "electron_density_of_states_mass_mₑ": 1.0, "effective_density_of_conduction_states_at_300_K_per_cm3": 2.7e+19, "conduction_bottom_at": "zone-boundary point k = (0.5, 0, 0.5)", "distance_to_the_next_conduction_band_eV": 0.64, "hole_mass_mₑ": 0.73, "hole_masses_by_direction_mₑ": {"in the ab plane": 0.57, "along c": 1.6}, "hole_density_of_states_mass_mₑ": 1.3, "effective_density_of_valence_states_at_300_K_per_cm3": 3.9e+19, "valence_top_at": "Γ", "distance_to_the_next_valence_band_eV": 0.0}, "measured": ["Measured on In2Te3 (α, F-43m): electron mass 0.7 m_e (density-of-states).", "Measured on In2Te3 (F-43m): electron mass 0.7 m_e (300 K).", "Measured on In2Te3 (α, cubic, F-43m): electron mass 0.7 m_e.", "Measured on In2Te3 (F-43m): hole mass 1.23 m_e (300 K).", "Measured on In2Te3 (α (ordered, low-temperature), F-43m): hole mass 1.1 m_e (approximate, from transport in intrinsic region).", "Measured on In2Te3 (α, F-43m): hole mass 1.23 m_e (334 K, Hall effect).", "Measured on In2Te3 (α, F-43m): hole mass 1.23 m_e."], "ground_state": {"method": "r²SCAN+rVV10", "program": "dft", "energy_above_hull_meV_per_atom": 39, "magnetic_order": "none"}, "notes_on_the_results": {"notes": ["Two bands meet at the valence top.", "The remaining notes are on the crystal's structure and ground state.", "The crystal lies 39 meV per atom above another structure of this formula, one from our own calculations in space group Cc."]}, "run_times": {"this_property": ["r²SCAN+rVV10 single point with band energies (10 atoms, 3×3×3 k-mesh, bands at 18 k-points): 20 s on 4 vCPUs (AMD EPYC).", "r²SCAN+rVV10 single point with band energies, 5 runs (10 atoms, 3×3×3 k-mesh): from 24 s (bands at 115 k-points) to 44 s (bands at 320 k-points) on 16 vCPUs (AMD EPYC), summing to 2.7 min.", "BoltzTraP2, band interpolation and Boltzmann transport (10 atoms, 6 bands, 534 irreducible k-points): 8 s on 4 vCPUs (AMD EPYC).", "Together these used 45 vCPU-minutes."]}}